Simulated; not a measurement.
{"formula": "CsLiCl2F8", "space_group": "C2/m", "property": "effective masses", "method": {"name": "r²SCAN without spin–orbit coupling or phonons, as the bare bands' conductivity masses, averaged over each edge's carriers at 300 K", "program": "The DFT code and BoltzTraP2 26.3.1", "known_error": "We have no test on bands as narrow as its holes', whose masses depend strongly on the functional, and whose real carriers often hop as small polarons, while in our tests the electrons' masses of 12 semiconductors were 8% off HSE06's."}, "notes": ["A carrier's mass is the harmonic mean over directions.", "The distance to the next band is the least at one k-point, among the states within 0.1 eV of the edge.", "A density-of-states mass gives the effective density of states at 300 K, and can lie under the conductivity mass where a band isn't parabolic.", "Values are capped at 50 mₑ. A heavier mass is only rough, and the interpolation's noise can make it far too light.", "Coordinates of k are in the reciprocal axes of the conventional cell.", "The remaining notes are on the crystal's structure and ground state.", "The gap of a halide in r²SCAN is typically 25 to 35% too narrow, by our tests."], "structure": {"cell": {"a": 7.177, "b": 6.223, "c": 8.837, "beta": 93.64}, "sites": [["Cs", "2a", 0, 0, 0], ["Li", "2c", 0, 0, 0.5], ["Cl", "4i", 0.445, 0, 0.694], ["F", "4i", 0.2733, 0, 0.5371], ["F", "4i", 0.3899, 0, 0.1401], ["F", "8j", 0.0505, 0.208, 0.3106]], "relaxed_in": "r²SCAN", "starting_structure": "a calculated one from the Alexandria database"}, "values": {"electron_mass_mₑ": 1.5, "electron_masses_by_direction_mₑ": {"along b": 0.52, "at 3° from [101]": 18, "at 15° from [10−1]": "over 50"}, "electron_density_of_states_mass_mₑ": 8.6, "effective_density_of_conduction_states_at_300_K_per_cm3": 6.3e+20, "conduction_bottom_at": "near k = (0.03, 0.5, −0.5)", "distance_to_the_next_conduction_band_eV": 0.02, "hole_mass_mₑ": 11, "hole_masses_by_direction_mₑ": {"at 4° from a": 5.8, "along b": 15, "at 4° from the normal to the ab plane": 25}, "hole_density_of_states_mass_mₑ": 8.8, "effective_density_of_valence_states_at_300_K_per_cm3": 6.6e+20, "valence_top_at": "zone-boundary point k = (0, 0, 0.5)", "distance_to_the_next_valence_band_eV": 0.23}, "ground_state": {"method": "r²SCAN", "program": "dft", "energy_above_hull_meV_per_atom": 44, "magnetic_order": "none"}, "notes_on_the_results": {"notes": ["Electrons, whose edge lies at a point near k = (0.03, 0.5, −0.5): 0.52 mₑ along b, 17.6 at 3° from [101] and 470 at 15° from [10−1], with a harmonic mean of 1.52. Their density-of-states mass, with all bands and valleys, is 8.58 mₑ. At the edge's own wavevector, the next band lies 0.08 eV higher. Among the states within 0.1 eV of the edge, that vertical distance falls to about 0.02 eV."]}, "run_times": {"this_property": ["r²SCAN single point with band energies, 5 runs (12 atoms, 48 k-points): from 5 s (bands at 86 k-points) to 12 s (bands at 293 k-points) on 16 vCPUs, summing to 40 s.", "r²SCAN single point with band energies (12 atoms, 48 k-points, bands at 1 k-point): 6 s on 4 vCPUs (Intel Xeon).", "BoltzTraP2, band interpolation and Boltzmann transport (12 atoms, 5 bands, 611 irreducible k-points): 7 s on 4 vCPUs (AMD EPYC).", "Together these used 12 vCPU-minutes."]}}